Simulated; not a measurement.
{"formula": "Pd8GaBi2", "space_group": "C2/m", "property": "plasma frequency and Fermi velocity", "method": {"name": "r²SCAN", "program": "The DFT code and BoltzTraP2 26.3.1", "known_error": "In our tests on 28 metals, its plasma frequencies missed the measured ones by 13% in the median and were mostly too high, most of all in the magnets Fe and FeSn, at 1.7 and 2.6 times the measured."}, "notes": ["BoltzTraP2 interpolated the bands from 908 irreducible k-points. The sums over the Fermi surface are at 300 K, without spin–orbit coupling. The plasma frequency is Drude's, unscreened. All electrons are taken to have one mean free path λ, which isn't calculated. Correlations that make electrons heavier are left out."], "structure": {"cell": {"a": 14.834, "b": 4.253, "c": 6.15, "beta": 106.05}, "sites": [["Pd", "4i", 0.0814, 0, 0.4308], ["Pd", "4i", 0.1622, 0, 0.9254], ["Pd", "4i", 0.3415, 0, 0.7898], ["Pd", "4i", 0.4725, 0, 0.2237], ["Ga", "2a", 0, 0, 0], ["Bi", "4i", 0.3049, 0, 0.3315]], "relaxed_in": "r²SCAN", "starting_structure": "a calculated one from the Alexandria database"}, "values": {"plasma_frequency_eV": 4.17, "rms_fermi_velocity_1e5_m_per_s": 5.64, "resistivity_times_mean_free_path_1e-16_ohm_m2": 16.8, "lowest_plasma_frequency_eV": 3.98, "highest_plasma_frequency_eV": 4.46, "resistivity_times_mean_free_path_along_best_axis_1e-16_ohm_m2": 14.7, "resistivity_times_mean_free_path_along_worst_axis_1e-16_ohm_m2": 18.6}, "ground_state": {"method": "r²SCAN", "program": "dft", "energy_above_hull_meV_per_atom": 41, "magnetic_order": "none"}, "notes_on_the_results": {"notes": ["The plasma frequency is 4.46 eV along b, 4.04 at 2° from c and 3.98 at 2° from the normal to the bc plane, with a root mean square of 4.17. On their own k-mesh, these sums have 0.35 states per eV and atom at the Fermi level.", "The resistivity times λ is 14.7 × 10⁻¹⁶ Ω m² along b, 17.5 at 27° from [10−1] and 18.6 at 19° from [101], with a harmonic mean of 16.8."]}, "run_times": {"this_property": ["r²SCAN single point with band energies, 5 runs (11 atoms, 240 k-points): from 14 s (bands at 124 k-points) to 29 s (bands at 908 k-points) on 16 vCPUs (AMD EPYC), summing to 1.7 min.", "BoltzTraP2, band interpolation and Boltzmann transport, 3 runs (11 atoms, 5 bands): from 4 s (124 irreducible k-points) to 9 s (908 irreducible k-points) on 4 vCPUs (AMD EPYC), summing to 18 s.", "Together these used 28 vCPU-minutes."]}}